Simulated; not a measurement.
{"material": "amorphous SiO₂ on monolayer MoTe₂", "family": "amorphous insulators on monolayer channels", "design": {"channel": "MoTe2", "host": "Si", "guest": null, "share": 0.2, "nitrogen": 0}, "what": "one periodic stack of amorphous SiO₂ and monolayer MoTe₂, with two interfaces", "formula": "Mo12H8O110Si53Te24", "method": "A stack is periodic, with one perfect trigonal prismatic sheet of 12 formula units between the two faces of a film of the insulator. The film was melted and quenched alone by the learned potential PET-MAD, with every mass set to 25 u, and four hydrogens on each face, which extra anions balance (two H₂O in an oxide). Restraints kept it within 21 Å, the anions apart, and each hydrogen on an anion near its face. That potential, with D3's dispersion, laid the sheet on the film and set the stack's height. Then r²SCAN+rVV10 relaxed its atoms for up to about eight steps at Γ, and r²SCAN at one other k-point lined up the sheet and the film's middle by the potentials at their atoms. The insulator's edges are medians over 6 cells of the glass alone, which PET-MAD quenched and r²SCAN relaxed. They are from PBE0 with 1/ε∞ of exact exchange, in one snapshot of PET-MAD's zero-point and 300 K vibrations. The sheet is cut from the 2H crystal, as r²SCAN+rVV10 relaxes that. Its edges are the free sheet's in HSE06, each moved as spin–orbit coupling moves r²SCAN's. The code is our DFT code, but for the crystal, the spin–orbit shifts and the glass's ε∞, which are VASP's.", "check_against_measurements": {"summary": "This method failed its check, against 20 barriers for holes by photoemission on MoS₂ and WS₂ of one or more layers. A change of insulator was 1.31 eV off (root mean square), where 0.5 was allowed and predicting no change gives 1.28. The values were 1.0 eV off, and the worst, one each of TiO₂ and ZnO, 2.5 eV. Three changes of channel on silica were 0.95 eV off, against 0.57. Six conduction edges by internal photoemission were from 0.4 eV too low to 1.4 eV too high. These figures are from before hydrogen was tethered to the anions in the melt. The channel's gap, which the barrier for electrons subtracts, is unchecked, as are the density, the permittivity and the bonds.", "properties": {}}, "caveats": ["The barriers rest on the dipoles of the film's faces, which the potential and the assumed amount of hydrogen set, and the standard errors leave that out. The potential feels no long-range field, and nothing keeps a film unpolarised. So a stack's barriers are for the film's middle, between faces whose own can differ by 2 eV. An insulator that is grown on a sheet may meet it quite differently, and its screening of the sheet's gap isn't included.", "A stack has a gap if r²SCAN gives it over 0.3 eV at its one k-point. The others are averaged in, and the mean is unsound if they are the majority.", "By our own rule, a cell is partly crystallised if its cations' strongest Bragg peak is over half a perfect crystal's. Glassy ones have 0.15 to 0.4 of it, and some lie between.", "The hybrid's gaps of these glasses can miss those of real films by about 2 eV either way. Silica's is 9.9 eV against a measured 8.9 (Afanas'ev and Stesmans, 2000).", "The quick quench leaves defects in some films, such as molecules of water, or silicon with under four anions."], "against_photoemission": "In this design's estimate for four sheets, against channels of more than one layer, the insulator's conduction edge over the channel's valence edge is 0.44 eV below one group's measured value.", "this_stack": {"electron_barrier_ev": 2.854, "hole_barrier_ev": 5.603, "r2scan_gap_at_one_k_point_ev": 1.528}, "mean_of_all_stacks": {"electron_barrier_ev": 2.482, "hole_barrier_ev": 5.974, "percent_with_a_gap": 100.0}, "partly_crystallised": false, "strongest_bragg_peak_of_the_cations": 0.27, "closest_pair_across_without_hydrogen": {"atoms": "Te–O", "angstrom": 3.16}, "hydrogens_on_no_anion": 0, "oxygens_with_two_or_more_hydrogens": 0, "silicons_with_under_four_anions": 0, "quench_ps": 13.8, "structure_from_learned_potential": {"lattice_angstrom": [[12.271, 0.0, 0.0], [-6.135, 10.627, 0.0], [0.0, 0.0, 28.692]], "sites_fractional": [["Mo", 0.1627, 0.6647, 0.0638], ["Te", 0.8295, 0.3306, 0.001], ["Te", 0.8291, 0.3312, 0.1259], ["Mo", 0.3299, 0.9976, 0.0629], ["Te", 0.9966, 0.6644, 0.0007], ["Te", 0.9961, 0.6641, 0.1266], ["Mo", 0.1625, 0.1645, 0.0635], ["Te", 0.8278, 0.8307, 0.0019], ["Te", 0.8291, 0.8302, 0.1264], ["Mo", 0.3294, 0.498, 0.0636], ["Te", 0.9953, 0.1636, 0.0013], ["Te", 0.9967, 0.1648, 0.1265], ["Mo", 0.496, 0.8311, 0.0642], ["Te", 0.1626, 0.4976, 0.0012], ["Te", 0.1631, 0.4984, 0.1265], ["Mo", 0.4957, 0.33, 0.0632], ["Te", 0.161, 0.9976, 0.0012], ["Te", 0.1625, 0.9956, 0.1244], ["Mo", 0.6618, 0.6636, 0.0641], ["Te", 0.329, 0.3306, 0.0007], ["Te", 0.3292, 0.3309, 0.1258], ["Mo", 0.8289, 0.998, 0.0643], ["Te", 0.4964, 0.6646, 0.0013], ["Te", 0.4949, 0.6637, 0.1267], ["Mo", 0.6621, 0.1638, 0.0635], ["Te", 0.3299, 0.8297, 0.0012], ["Te", 0.3289, 0.8318, 0.1266], ["Mo", 0.8301, 0.4982, 0.0634], ["Te", 0.4966, 0.1641, 0.0003], ["Te", 0.4953, 0.1633, 0.1259], ["Mo", 0.9949, 0.8295, 0.0635], ["Te", 0.6628, 0.4975, 0.0011], ["Te", 0.6627, 0.4968, 0.1258], ["Mo", 0.9966, 0.3313, 0.0639], ["Te", 0.6626, 0.9971, 0.0013], ["Te", 0.6616, 0.9979, 0.1268], ["O", 0.9958, 0.3607, 0.7583], ["Si", 0.836, 0.8414, 0.4464], ["Si", 0.8817, 0.4784, 0.6677], ["O", 0.5535, 0.7916, 0.3654], ["O", 0.2941, 0.1192, 0.2198], ["Si", 0.0212, 0.5649, 0.3161], ["Si", 0.3539, 0.6614, 0.4555], ["O", 0.656, 0.5123, 0.7675], ["O", 0.407, 0.39, 0.7882], ["Si", 0.9937, 0.72, 0.706], ["Si", 0.2655, 0.7013, 0.3644], ["Si", 0.9235, 0.8628, 0.8371], ["O", 0.8284, 0.5671, 0.506], ["Si", 0.2423, 0.5746, 0.2764], ["O", 0.0773, 0.9286, 0.8372], ["O", 0.2251, 0.3708, 0.5064], ["O", 0.323, 0.0077, 0.8301], ["Si", 0.8225, 0.412, 0.3945], ["O", 0.5939, 0.0207, 0.6439], ["O", 0.3544, 0.9399, 0.251], ["O", 0.1038, 0.2867, 0.5862], ["O", 0.2397, 0.0482, 0.4774], ["Si", 0.8989, 0.4111, 0.7644], ["Si", 0.6872, 0.4669, 0.5236], ["O", 0.5226, 0.2804, 0.7489], ["O", 0.5204, 0.3794, 0.2259], ["O", 0.0633, 0.6414, 0.499], ["O", 0.5976, 0.5196, 0.5394], ["O", 0.7197, 0.1998, 0.577], ["Si", 0.6511, 0.7432, 0.3751], ["Si", 0.7192, 0.1885, 0.8276], ["O", 0.3809, 0.3387, 0.303], ["O", 0.4713, 0.1894, 0.2833], ["Si", 0.2945, 0.1112, 0.5291], ["O", 0.0227, 0.8641, 0.3306], ["O", 0.1025, 0.7845, 0.7448], ["O", 0.2756, 0.1607, 0.7524], ["O", 0.3156, 0.6477, 0.323], ["Si", 0.0895, 0.2307, 0.6386], ["O", 0.4116, 0.5652, 0.4624], ["O", 0.4406, 0.2124, 0.5177], ["O", 0.279, 0.6712, 0.233], ["Si", 0.266, 0.2658, 0.7848], ["O", 0.8659, 0.7177, 0.818], ["O", 0.611, 0.0157, 0.4011], ["O", 0.751, 0.26, 0.3963], ["Si", 0.1314, 0.2198, 0.3836], ["O", 0.1509, 0.7585, 0.8302], ["Si", 0.9214, 0.8339, 0.543], ["O", 0.3532, 0.8778, 0.6266], ["Si", 0.7684, 0.6567, 0.7738], ["Si", 0.1882, 0.8969, 0.8494], ["O", 0.5928, 0.6243, 0.6183], ["O", 0.7228, 0.2078, 0.8839], ["O", 0.9107, 0.7965, 0.411], ["O", 0.4556, 0.4144, 0.6996], ["Si", 0.1361, 0.9995, 0.3444], ["Si", 0.5281, 0.2342, 0.4724], ["O", 0.0001, 0.793, 0.6581], ["O", 0.438, 0.1978, 0.4264], ["O", 0.715, 0.4528, 0.3908], ["O", 0.8056, 0.1372, 0.4591], ["Si", 0.8518, 0.9845, 0.6044], ["O", 0.51, 0.9866, 0.5589], ["O", 0.8338, 0.794, 0.4979], ["O", 0.4643, 0.8066, 0.4486], ["Si", 0.5, 0.335, 0.2801], ["O", 0.2012, 0.8946, 0.9059], ["O", 0.821, 0.5568, 0.6428], ["Si", 0.4338, 0.016, 0.7964], ["O", 0.4462, 0.3767, 0.6096], ["Si", 0.396, 0.1616, 0.7276], ["O", 0.824, 0.3989, 0.7155], ["Si", 0.6429, 0.0536, 0.5894], ["O", 0.2779, 0.4662, 0.2657], ["Si", 0.9261, 0.6868, 0.6174], ["O", 0.5139, 0.7861, 0.6311], ["O", 0.7648, 0.8619, 0.6359], ["Si", 0.2858, 0.1189, 0.4275], ["O", 0.9299, 0.9594, 0.5641], ["O", 0.2816, 0.6172, 0.5061], ["O", 0.7039, 0.3961, 0.5684], ["O", 0.189, 0.332, 0.3451], ["O", 0.032, 0.6713, 0.5881], ["Si", 0.3613, 0.9294, 0.5738], ["O", 0.4218, 0.88, 0.7968], ["O", 0.0777, 0.0901, 0.3527], ["Si", 0.8872, 0.7828, 0.355], ["O", 0.9633, 0.0915, 0.6364], ["O", 0.9009, 0.4056, 0.5308], ["O", 0.1277, 0.6776, 0.3495], ["Si", 0.6216, 0.7507, 0.6445], ["O", 0.1634, 0.2225, 0.2615], ["Si", 0.6925, 0.1419, 0.4318], ["Si", 0.3315, 0.5155, 0.5119], ["O", 0.5717, 0.1182, 0.8142], ["O", 0.612, 0.722, 0.6992], ["Si", 0.8284, 0.0286, 0.7808], ["Si", 0.9345, 0.1327, 0.4566], ["Si", 0.1351, 0.247, 0.5362], ["O", 0.7933, 0.3251, 0.8023], ["O", 0.971, 0.6207, 0.2753], ["O", 0.6915, 0.7759, 0.4293], ["O", 0.3096, 0.0285, 0.5697], ["O", 0.2274, 0.2516, 0.6533], ["Si", 0.5047, 0.8707, 0.397], ["Si", 0.3849, 0.7736, 0.7574], ["O", 0.9334, 0.1247, 0.7446], ["O", 0.0387, 0.9919, 0.2272], ["O", 0.6905, 0.7283, 0.7824], ["O", 0.9855, 0.5551, 0.7837], ["Si", 0.4708, 0.8809, 0.6537], ["O", 0.2348, 0.2167, 0.4181], ["Si", 0.0404, 0.2704, 0.7353], ["O", 0.216, 0.2124, 0.8365], ["Si", 0.9265, 0.5179, 0.4935], ["O", 0.873, 0.8555, 0.8901], ["Si", 0.6873, 0.5274, 0.3507], ["O", 0.4738, 0.7149, 0.7683], ["O", 0.2301, 0.0136, 0.3858], ["O", 0.0224, 0.2221, 0.4138], ["O", 0.6049, 0.5944, 0.3652], ["Si", 0.1058, 0.7444, 0.5403], ["Si", 0.5109, 0.5117, 0.583], ["O", 0.6007, 0.1545, 0.4696], ["O", 0.787, 0.107, 0.8152], ["O", 0.8595, 0.6855, 0.7294], ["O", 0.6236, 0.4323, 0.3076], ["Si", 0.5154, 0.4088, 0.7509], ["Si", 0.2543, 0.3445, 0.2947], ["O", 0.1722, 0.3025, 0.7586], ["O", 0.6319, 0.3798, 0.4774], ["O", 0.7484, 0.0125, 0.5796], ["O", 0.4045, 0.0405, 0.7432], ["O", 0.3923, 0.1862, 0.6721], ["O", 0.0924, 0.5014, 0.2884], ["O", 0.0101, 0.5998, 0.6882], ["Si", 0.1707, 0.1003, 0.2478], ["O", 0.7816, 0.8243, 0.3443], ["Si", 0.3788, 0.309, 0.6581], ["O", 0.701, 0.9291, 0.7531], ["O", 0.8906, 0.957, 0.8087], ["O", 0.8509, 0.7262, 0.5821], ["O", 0.9107, 0.4611, 0.3485], ["O", 0.2358, 0.6729, 0.7624], ["O", 0.2565, 0.6264, 0.4124], ["O", 0.2082, 0.1688, 0.546], ["O", 0.4265, 0.8393, 0.7066], ["O", 0.9084, 0.4675, 0.4407], ["O", 0.4025, 0.5337, 0.5606], ["O", 0.8815, 0.3914, 0.6252], ["O", 0.9048, 0.9923, 0.444], ["O", 0.2572, 0.8134, 0.5428], ["O", 0.0574, 0.3003, 0.6799], ["O", 0.8263, 0.641, 0.3366], ["O", 0.0084, 0.1729, 0.5055], ["Si", 0.118, 0.6878, 0.7803], ["O", 0.0571, 0.8461, 0.5317], ["O", 0.3747, 0.8477, 0.3724], ["Si", 0.8054, 0.3494, 0.5756], ["Si", 0.3565, 0.0634, 0.2601], ["O", 0.2183, 0.0471, 0.2946], ["Si", 0.6175, 0.7765, 0.7502], ["H", 0.3095, 0.7599, 0.2403], ["H", 0.964, 0.9937, 0.2359], ["H", 0.4571, 0.3196, 0.2051], ["H", 0.0172, 0.635, 0.2468], ["H", 0.2865, 0.943, 0.9168], ["H", 0.8049, 0.2472, 0.8978], ["H", 0.8435, 0.7757, 0.9052], ["H", 0.1646, 0.122, 0.8388]]}, "structure_after_r2scan": {"lattice_angstrom": [[12.271, 0.0, 0.0], [-6.135, 10.627, 0.0], [0.0, 0.0, 28.692]], "sites_fractional": [["Mo", 0.1537, 0.6542, 0.0637], ["Te", 0.8236, 0.3222, 0.0015], ["Te", 0.8221, 0.3223, 0.1256], ["Mo", 0.324, 0.9916, 0.0629], ["Te", 0.9899, 0.6557, 0.9999], ["Te", 0.9894, 0.655, 0.127], ["Mo", 0.1533, 0.1551, 0.0643], ["Te", 0.8213, 0.8211, 0.0025], ["Te", 0.8218, 0.8214, 0.1257], ["Mo", 0.3236, 0.4919, 0.064], ["Te", 0.9894, 0.1558, 0.0006], ["Te", 0.9883, 0.1557, 0.1273], ["Mo", 0.4914, 0.8212, 0.0637], ["Te", 0.156, 0.4887, 0.0011], ["Te", 0.1557, 0.4894, 0.1268], ["Mo", 0.491, 0.3212, 0.0635], ["Te", 0.1542, 0.991, 0.0014], ["Te", 0.1552, 0.9861, 0.125], ["Mo", 0.6524, 0.6534, 0.0637], ["Te", 0.3222, 0.3224, 0.0019], ["Te", 0.3232, 0.3232, 0.1256], ["Mo", 0.8233, 0.9913, 0.0638], ["Te", 0.4886, 0.6548, 0.0004], ["Te", 0.4892, 0.6558, 0.1275], ["Mo", 0.6539, 0.1542, 0.0632], ["Te", 0.3234, 0.8217, 0.002], ["Te", 0.3231, 0.8234, 0.1255], ["Mo", 0.8245, 0.4913, 0.0632], ["Te", 0.4896, 0.156, 0.9997], ["Te", 0.4897, 0.155, 0.1265], ["Mo", 0.9894, 0.8196, 0.0634], ["Te", 0.6559, 0.4887, 0.0007], ["Te", 0.6579, 0.4895, 0.1258], ["Mo", 0.9906, 0.3215, 0.0639], ["Te", 0.6564, 0.9887, 0.0006], ["Te", 0.6557, 0.9892, 0.1264], ["O", 0.9997, 0.3654, 0.7563], ["Si", 0.8394, 0.8452, 0.4462], ["Si", 0.8816, 0.4788, 0.6679], ["O", 0.5519, 0.7914, 0.3674], ["O", 0.2931, 0.1215, 0.2203], ["Si", 0.0241, 0.5672, 0.3164], ["Si", 0.3545, 0.6639, 0.4562], ["O", 0.6565, 0.513, 0.7691], ["O", 0.4054, 0.3883, 0.788], ["Si", 0.9933, 0.7203, 0.7062], ["Si", 0.2664, 0.7056, 0.3653], ["Si", 0.9266, 0.8688, 0.8359], ["O", 0.8309, 0.5675, 0.5057], ["Si", 0.2472, 0.581, 0.2773], ["O", 0.0801, 0.9304, 0.8373], ["O", 0.2325, 0.3715, 0.5059], ["O", 0.3237, 0.0063, 0.8298], ["Si", 0.8254, 0.4143, 0.3946], ["O", 0.5971, 0.0236, 0.6437], ["O", 0.3475, 0.9391, 0.2553], ["O", 0.1106, 0.2917, 0.5859], ["O", 0.2407, 0.0493, 0.4769], ["Si", 0.9002, 0.4117, 0.7644], ["Si", 0.6897, 0.4679, 0.523], ["O", 0.5234, 0.2808, 0.7495], ["O", 0.5189, 0.3892, 0.2284], ["O", 0.0662, 0.6426, 0.4992], ["O", 0.6008, 0.5212, 0.539], ["O", 0.7227, 0.2009, 0.5762], ["Si", 0.6514, 0.745, 0.3761], ["Si", 0.721, 0.1863, 0.8273], ["O", 0.3812, 0.3404, 0.3062], ["O", 0.4702, 0.1919, 0.2834], ["Si", 0.2955, 0.1113, 0.5285], ["O", 0.0217, 0.867, 0.3297], ["O", 0.103, 0.7854, 0.7445], ["O", 0.2767, 0.1609, 0.7508], ["O", 0.3185, 0.6537, 0.3244], ["Si", 0.0953, 0.234, 0.638], ["O", 0.415, 0.5697, 0.4623], ["O", 0.4413, 0.2139, 0.5173], ["O", 0.2812, 0.6775, 0.2344], ["Si", 0.2647, 0.2636, 0.7838], ["O", 0.8688, 0.722, 0.8181], ["O", 0.6137, 0.017, 0.4021], ["O", 0.7522, 0.262, 0.3966], ["Si", 0.1316, 0.223, 0.3837], ["O", 0.1547, 0.7586, 0.8293], ["Si", 0.9241, 0.8345, 0.5428], ["O", 0.3566, 0.8796, 0.6265], ["Si", 0.7697, 0.6579, 0.7748], ["Si", 0.189, 0.8957, 0.8497], ["O", 0.5984, 0.6285, 0.6172], ["O", 0.7197, 0.2014, 0.8832], ["O", 0.9129, 0.801, 0.4103], ["O", 0.4593, 0.4158, 0.6998], ["Si", 0.1339, 0.0028, 0.3439], ["Si", 0.5285, 0.2356, 0.472], ["O", 0.9994, 0.7932, 0.6582], ["O", 0.4383, 0.1986, 0.4261], ["O", 0.7202, 0.4579, 0.3922], ["O", 0.8073, 0.1399, 0.4599], ["Si", 0.8557, 0.9866, 0.6043], ["O", 0.513, 0.9873, 0.5587], ["O", 0.8383, 0.7949, 0.4973], ["O", 0.464, 0.8098, 0.4503], ["Si", 0.4989, 0.3373, 0.2813], ["O", 0.1931, 0.8877, 0.9058], ["O", 0.8213, 0.5569, 0.6425], ["Si", 0.4347, 0.0153, 0.7962], ["O", 0.451, 0.3803, 0.6097], ["Si", 0.3983, 0.1621, 0.7273], ["O", 0.8238, 0.3999, 0.7156], ["Si", 0.6459, 0.0551, 0.5892], ["O", 0.286, 0.4746, 0.2674], ["Si", 0.9271, 0.6871, 0.6174], ["O", 0.5192, 0.7896, 0.6308], ["O", 0.7694, 0.8651, 0.6365], ["Si", 0.2857, 0.1205, 0.4268], ["O", 0.9315, 0.9597, 0.5637], ["O", 0.282, 0.6162, 0.5067], ["O", 0.7058, 0.3966, 0.5679], ["O", 0.1891, 0.3355, 0.3456], ["O", 0.0336, 0.6717, 0.5883], ["Si", 0.3642, 0.9304, 0.5737], ["O", 0.422, 0.8787, 0.7962], ["O", 0.0746, 0.0921, 0.3535], ["Si", 0.8869, 0.7854, 0.3542], ["O", 0.9695, 0.0943, 0.6353], ["O", 0.9046, 0.4077, 0.5313], ["O", 0.1282, 0.6805, 0.3504], ["Si", 0.626, 0.7532, 0.6445], ["O", 0.1681, 0.2314, 0.2611], ["Si", 0.6945, 0.1443, 0.4322], ["Si", 0.3355, 0.5174, 0.5117], ["O", 0.5742, 0.1171, 0.8125], ["O", 0.6142, 0.7207, 0.6989], ["Si", 0.8299, 0.0295, 0.7783], ["Si", 0.9368, 0.1364, 0.4571], ["Si", 0.1393, 0.2494, 0.536], ["O", 0.797, 0.3239, 0.8024], ["O", 0.971, 0.6208, 0.2762], ["O", 0.6945, 0.7813, 0.4301], ["O", 0.3118, 0.0288, 0.5691], ["O", 0.2322, 0.2533, 0.6529], ["Si", 0.5049, 0.8728, 0.3983], ["Si", 0.3859, 0.7733, 0.7566], ["O", 0.9307, 0.1279, 0.7413], ["O", 0.0354, 0.9978, 0.2299], ["O", 0.6906, 0.7286, 0.7824], ["O", 0.9862, 0.5563, 0.7832], ["Si", 0.4746, 0.8832, 0.6536], ["O", 0.2352, 0.2189, 0.4181], ["Si", 0.0414, 0.2726, 0.7338], ["O", 0.2128, 0.2082, 0.835], ["Si", 0.9296, 0.5189, 0.4935], ["O", 0.8704, 0.8756, 0.8858], ["Si", 0.6884, 0.5293, 0.3517], ["O", 0.4741, 0.7136, 0.7674], ["O", 0.2281, 0.0156, 0.3852], ["O", 0.0241, 0.2267, 0.4147], ["O", 0.6065, 0.5962, 0.3672], ["Si", 0.1082, 0.7449, 0.5407], ["Si", 0.515, 0.5146, 0.5827], ["O", 0.6017, 0.1563, 0.4697], ["O", 0.7887, 0.1051, 0.8138], ["O", 0.8586, 0.6838, 0.7296], ["O", 0.623, 0.4312, 0.3098], ["Si", 0.5167, 0.4093, 0.7517], ["Si", 0.2575, 0.35, 0.2955], ["O", 0.1713, 0.3007, 0.7576], ["O", 0.6324, 0.3811, 0.4771], ["O", 0.7518, 0.0143, 0.5798], ["O", 0.4056, 0.0403, 0.7428], ["O", 0.3983, 0.1888, 0.6715], ["O", 0.0973, 0.505, 0.2897], ["O", 0.0103, 0.6006, 0.6877], ["Si", 0.1702, 0.1062, 0.2475], ["O", 0.7801, 0.8259, 0.3447], ["Si", 0.3838, 0.3114, 0.6582], ["O", 0.7011, 0.9288, 0.7511], ["O", 0.8973, 0.9588, 0.8027], ["O", 0.853, 0.7265, 0.5817], ["O", 0.9134, 0.4629, 0.3488], ["O", 0.2363, 0.6729, 0.7604], ["O", 0.2571, 0.63, 0.4133], ["O", 0.2085, 0.1676, 0.546], ["O", 0.4305, 0.8412, 0.7062], ["O", 0.9115, 0.467, 0.441], ["O", 0.4067, 0.5367, 0.5604], ["O", 0.8818, 0.3916, 0.6255], ["O", 0.9091, 0.9964, 0.4453], ["O", 0.2597, 0.8135, 0.5431], ["O", 0.0621, 0.3044, 0.6784], ["O", 0.8261, 0.6432, 0.3366], ["O", 0.0109, 0.178, 0.5061], ["Si", 0.1194, 0.6883, 0.7796], ["O", 0.0605, 0.8474, 0.5321], ["O", 0.3754, 0.852, 0.3742], ["Si", 0.8077, 0.3505, 0.5755], ["Si", 0.3541, 0.066, 0.2606], ["O", 0.2165, 0.0538, 0.295], ["Si", 0.6183, 0.7761, 0.7498], ["H", 0.3093, 0.7662, 0.241], ["H", 0.9683, 0.0161, 0.2263], ["H", 0.4541, 0.3383, 0.2062], ["H", 0.0147, 0.6379, 0.2469], ["H", 0.2467, 0.8594, 0.9193], ["H", 0.7974, 0.246, 0.9002], ["H", 0.8678, 0.8254, 0.912], ["H", 0.1662, 0.1177, 0.8381]]}, "definitions": "The barrier for holes is the channel's valence edge less the insulator's, and that for electrons is the insulator's conduction edge less the channel's. By our own rule, the glass's valence edge passes over one filled level for every 20 anions, which in oxides usually puts it 0.2 to 0.7 eV under the highest, and with nitrogen can put it further. Its conduction edge passes over up to as many empty levels that are spread over fewer than ten atoms.", "run_times": ["r²SCAN and HSE06 on the channel in our DFT code, 2 runs (3 to 12 atoms): 17 to 235 s each on 16 vCPUs (AMD EPYC, Intel Xeon).", "melt, quench and vibrations of the glass with PET-MAD, 6 runs (117 atoms): 2,438 to 2,602 s each on 4 vCPUs (AMD EPYC).", "r²SCAN relaxation of the glass in our DFT code, 6 runs (117 atoms): 114 to 294 s each on 16 vCPUs (AMD EPYC, Intel Xeon).", "levels of the glass in our DFT code, once with HSE06 and twice with dielectric-dependent PBE0, 6 runs (117 atoms): 205 to 374 s each on 16 vCPUs (AMD EPYC, Intel Xeon).", "melt and quench of the film with PET-MAD, 16 runs (171 atoms): 975 to 2,880 s each on 4 vCPUs (AMD EPYC, Intel Xeon).", "relaxation of the sheet on the film with PET-MAD and D3, 16 runs (207 atoms): 153 to 1,150 s each on 4 vCPUs (AMD EPYC, Intel Xeon).", "r²SCAN+rVV10 relaxation of the stack in our DFT code, 16 runs (207 atoms): 90 to 247 s each on 16 vCPUs (AMD EPYC, Intel Xeon)."]}